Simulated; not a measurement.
{"formula": "La2Au3ZnIn4", "space_group": "P-4m2", "property": "optical response and colour of a metal", "method": {"name": "r²SCAN", "program": "our DFT code", "known_error": "In our tests on 21 metals, its reflectance near 633 nm missed the measured one by 4 percentage points in the median, but by 19 to 28 in copper, TiN and AuAl₂, and in an earlier test by 38 in VN."}, "notes": ["The spectrum is that of independent particles, without local fields or spin–orbit coupling. The free electrons' damping isn't calculated, but taken as 0.1 eV. The transitions between bands are smeared by 0.1 eV, and their lifetimes, which would smooth peaks and dips, are left out.", "A reflectance is a flat surface's at normal incidence, and the colour is that of its mirror reflection in daylight. They and ε are means over polarisations. The film is free-standing and has that mean ε, and the sunlight is AM1.5G. The sphere is far smaller than the wavelength, and a value for a range is a mean over photon energy. The dip is the lowest clear local minimum from 390 to 750 nm, and its place is only rough.", "r²SCAN puts the filled d bands of Au too high, so any transitions from them begin too low, in a true metal by some tenths of an eV. r²SCAN misplaces the f levels of La, so the transitions from or to them are unreliable.", "The lowest plasmon is taken as the first energy at which ε₁ rises through zero with an ε₂ under 2, or under 5 if that zero is sharp. The strongest peak of energy loss can lie far higher. Over 8 eV ε₁ often grazes zero, so the plasmon can be many eV wide, and another zero could have counted. Its energy hasn't been tested against measurement."], "structure": {"cell": {"a": 4.557, "c": 11.499}, "sites": [["La", "2g", 0, 0.5, 0.2439], ["Au", "1a", 0, 0, 0], ["Au", "2g", 0, 0.5, 0.6394], ["Zn", "1b", 0.5, 0.5, 0], ["In", "1c", 0.5, 0.5, 0.5], ["In", "1d", 0, 0, 0.5], ["In", "2g", 0, 0.5, 0.8707]], "relaxed_in": "r²SCAN", "starting_structure": "a calculated one from the Alexandria database"}, "values": {"unscreened_plasma_energy_of_free_electrons_eV": 4.78, "least_unscreened_plasma_energy_over_polarisations_eV": 4.14, "polarisation_of_plasmon_and_onset": "across c", "lowest_plasmon_eV": 11.21, "interband_onset_eV": null, "reflectance_percent": {"450 nm": 47, "550 nm": 50, "633 nm": 57, "650 nm": 58}, "permittivity_at_633_nm": {"ε1": -5.0, "ε2": 17}, "dip_in_reflectance": {"wavelength_nm": 410, "reflectance_percent": 45}, "interband_ε2": {"0.5 eV": 44, "0.75 eV": 33, "1 eV": 23, "1.25 eV": 18, "1.5 eV": 20, "2 eV": 15, "3 eV": 12, "5 eV": 5.8}, "plasmonic_quality_−ε1/ε2_at_633_nm": 0.3, "colour_CIELAB": {"L*": 77, "a*": 4, "b*": 4, "C*": 6}, "sunlight_absorbed_by_an_opaque_piece_percent": 41, "daylight_through_a_10_nm_film_percent": 31, "width_of_hyperbolic_range_eV": 0.0, "absorption_of_a_small_sphere_in_water_um2_per_um3": {"400 to 700 nm": 18, "700 to 1350 nm": 6.5}, "mean_interband_ε2_from_800_to_2500_nm": 25}, "ground_state": {"method": "r²SCAN", "program": "our DFT code", "energy_above_hull_meV_per_atom": 22, "magnetic_order": "none"}, "repeats": [{"of": "a metal's optical spectrum", "report": ["Where the record gives no value, any figure that this repeat has for it isn't a value either.", "Optical spectrum by independent particles, in VASP with r²SCAN, on the structure that r²SCAN relaxed in our DFT code, without local fields or spin–orbit coupling. It takes from our DFT code what the highest bands add to ε₁. The free electrons' damping isn't calculated, but taken as 0.1 eV. VASP smears the transitions by 0.25 eV, against 0.1 in our DFT code, so more of the lowest ones' absorption can show at 0.5 eV.", "The free electrons' plasma energy is 4.74 eV (5.0 across c and 4.1 along c). The plasmon is given for light polarised across c, where the crystal conducts best. That polarisation's ε₁ first rises through zero at 2.91 eV, but with an ε₂ of 12 that is too damped to count as a plasmon. The lowest zero that is sharp, or has little loss, is the plasmon at 11.17 eV.", "The transitions between bands give a mean ε₂ of 60 at 0.5 eV, 25 at 1 eV, 16 at 2 eV, 13 at 3 eV and 5.9 at 5 eV. For light polarised across c, their ε₂ is already over 1 at 0.3 eV, the lowest energy that is looked at, so no onset is given. A clear window, in which it stays under 1 just above the plasmon, is looked for only where the plasmon lies under 5 eV.", "At 633 nm (1.96 eV) the mean ε is −3.9 + 17i, so that −ε₁/ε₂ is 0.23, and a flat surface reflects 56%, as a mean over polarisations. By axis it reflects 58% across c and 50% along c, a contrast of 8 points.", "It reflects 48% at 450 nm, 50% at 550 nm and 56% at 650 nm, with a dip to 46% at 413 nm. In daylight that is a lightness L* of 77, with a* = 2 (red is positive and green negative) and b* = 4 (yellow is positive and blue negative), for a chroma of 4.", "An opaque piece absorbs 41% of sunlight (AM1.5G), and a free film 10 nm thick, with its ε averaged over directions, would pass 30% of daylight.", "A sphere of it in water, far smaller than the wavelength, has a cross-section for absorption, in μm² for each μm³, of 18 from 400 to 700 nm and 6.4 from 700 to 1350 nm, as means over photon energy. It has no strong, clear peak between 0.5 and 5 eV, but rises to 89 by 5 eV. The sphere's plasmon needs ε₁ near −3.5 and a small ε₂.", "From 800 to 2500 nm the transitions between bands give a mean ε₂ of 29. Within that range their ε₂ is 60 at 0.5 eV, 34 at 0.75 eV, 25 at 1 eV, 20 at 1.25 eV and 20 at 1.5 eV.", "From 2.11 eV to 2.54 eV, ε₁ is negative for one polarisation and positive for another, and that is the widest of several such stretches. But to count as hyperbolic it has to be larger in size than ε₂ in both, and no such range is 0.05 eV wide. Within that stretch it comes nearest at 2.30 eV, where ε is −2.5 + 14i across c and 1.3 + 15i along c.", "These values are from the mean of the spectra on several k-meshes, whose plasma energies are 4.6, 4.8 and 4.8 eV."]}], "notes_on_the_results": {"notes": ["The free electrons' plasma energy is 4.78 eV (5.1 across c and 4.1 along c). The plasmon is given for light polarised across c, where the crystal conducts best. That polarisation's ε₁ first rises through zero at 2.48 eV, but with an ε₂ of 13 that is too damped to count as a plasmon. The lowest zero that is sharp, or has little loss, is the plasmon at 11.21 eV.", "For light polarised across c, the ε₂ of the transitions between bands is already over 1 at 0.3 eV, the lowest energy that is looked at, so no onset is given. A clear window, in which it stays under 1 just above the plasmon, is looked for only where the plasmon lies under 5 eV.", "At 633 nm, by axis, ε is −6.9 + 18i across c and −1.4 + 14i along c. Depending on the polarisation, it reflects 61% across c and 50% along c, a contrast of 11 points.", "The absorption of a small sphere of it in water has no strong, clear peak between 0.5 and 5 eV, but rises to 90 μm² per μm³ by 5 eV. The sphere's plasmon needs ε₁ near −3.5 and a small ε₂.", "From 2.83 eV to 3.37 eV, ε₁ is negative for one polarisation and positive for another, and that is the widest of several such stretches. But to count as hyperbolic it has to be larger in size than ε₂ in both, and no such range is 0.05 eV wide. Within that stretch it comes nearest at 3.24 eV, where ε is 1.3 + 14i across c and −0.92 + 13i along c."]}, "run_times": {"this_property": ["Our DFT code, r²SCAN single point with independent-particle optics (10 atoms, 256 k-points, 128-point k-mesh for the optics, 165 bands, k·p interpolation between the k-points): 3.3 min on 4 vCPUs (AMD EPYC)."]}}